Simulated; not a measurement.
{"formula": "SrMg2Bi2", "space_group": "P-3m1", "property": "effective masses", "method": {"name": "r²SCAN+rVV10 without spin–orbit coupling or phonons, as the bare bands' conductivity masses, averaged over each edge's carriers at 300 K", "program": "The DFT code and BoltzTraP2 26.3.1", "known_error": "In our tests on two lead chalcogenides, of whose gaps spin–orbit coupling takes much, masses without it were about four times the measured ones or more."}, "notes": ["A carrier's mass is the harmonic mean over directions.", "The distance to the next band is the least at one k-point, among the states within 0.1 eV of the edge.", "Spin–orbit coupling splits a degenerate valence top, and can make the holes' density-of-states mass lighter.", "The remaining notes are on the crystal's structure and ground state.", "The ground state's two gaps alone don't show whether spin–orbit coupling has inverted the bands.", "Without spin–orbit coupling, the gap in r²SCAN+rVV10 of a compound of Pb, Bi or Po can be far wider than the real one, as it is in PbTe and Bi₂Te₃.", "With spin–orbit coupling a gap in r²SCAN+rVV10 is usually too narrow, unless the bands are inverted, so it needn't be nearer the real one than the gap without."], "caution": "Some of these results are doubtful; see the notes after them.", "values": {"electron_mass_mₑ": 0.22, "electron_masses_by_direction_mₑ": {"in the ab plane": 0.18, "along c": 0.42}, "electron_density_of_states_mass_mₑ": 0.28, "effective_density_of_conduction_states_at_300_K_per_cm3": 3.7e+18, "conduction_bottom_at": "Γ", "distance_to_the_next_conduction_band_eV": 0.3, "hole_mass_mₑ": 0.44, "hole_masses_by_direction_mₑ": {"in the ab plane": 0.42, "along c": 0.48}, "hole_density_of_states_mass_mₑ": 0.96, "effective_density_of_valence_states_at_300_K_per_cm3": 2.3e+19, "valence_top_at": "Γ", "distance_to_the_next_valence_band_eV": 0.0}, "structure": {"cell": {"a": 4.798, "c": 7.936}, "sites": [["Sr", "1a", 0, 0, 0], ["Mg", "2d", "1/3", "2/3", 0.3743], ["Bi", "2d", "1/3", "2/3", 0.7467]], "relaxed_in": "r²SCAN+rVV10", "starting_structure": "a calculated one from the Materials Project"}, "ground_state": {"method": "r²SCAN+rVV10", "program": "dft", "energy_above_hull_meV_per_atom": 0, "magnetic_order": "none"}, "notes_on_the_results": {"notes": ["Spin–orbit coupling, which is left out, takes much of HSE06's gap, so the real masses may be far from these, and even several times lighter.", "Two bands meet at the valence top.", "Spin–orbit coupling may invert these bands, which would make these masses false."]}, "run_times": {"this_property": ["r²SCAN+rVV10 single point with band energies, 2 runs (5 atoms, 75 k-points): 4 s (bands at 54 k-points) and 6 s (bands at 1 k-point) on 4 vCPUs (AMD EPYC).", "r²SCAN+rVV10 single point with band energies, 5 runs (5 atoms, 75 k-points): from 4 s (bands at 255 k-points) to 20 s (bands at 224 k-points) on 16 vCPUs, summing to 47 s.", "BoltzTraP2, band interpolation and Boltzmann transport (5 atoms, 5 bands, 751 irreducible k-points): 40 s on 4 vCPUs (AMD EPYC).", "Together these used 16 vCPU-minutes."]}}